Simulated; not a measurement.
{"formula": "La2Hf2O5Te2", "space_group": "I4/mmm", "property": "one free layer's structure and bands, and the energy to peel it off the crystal", "method": {"name": "r²SCAN+rVV10, with HSE06 for the gap that is marked so", "program": "dft", "known_error": "In our tests its exfoliation energies lay within the wide scatter of measurements for three crystals and 35% under the one measurement for a fourth, the gaps of 11 monolayers were on average a fifth narrower than tunnelling spectra give on a substrate (which itself narrows them), and the ionisation energies of three dichalcogenides were within 0.15 eV of the usual values on a substrate, so that with the narrow gaps their affinities came out 0.4 to 0.6 eV too large, while wide-gap BN's ionisation energy was 1.5 eV too small. Those tests were all without HSE06."}, "notes": ["The layer's other figures leave out spin–orbit coupling.", "The shortest contact between the crystal's layers is Te–Te.", "The layer was relaxed with about 14 Å of vacuum between its images, keeping its symmetry, and wasn't tested for distortions or unstable vibrations. Its cell is converged to about 0.3% by its stress, with any steps made between relaxations in fixed cells.", "The space group and the ground state are the bulk crystal's, as are the sizes of the errors in the later notes, though their warnings about the method hold for the layer too.", "The remaining notes are on the crystal's structure and ground state.", "The gap in r²SCAN+rVV10 is typically 20 to 30% too narrow, by our tests.", "With spin–orbit coupling a gap in r²SCAN+rVV10 is usually too narrow, so it needn't be nearer the real one than the gap without."], "caution": "Some of these results are doubtful; see the notes after them.", "structure": {"free_layer": {"layer_group_in_its_standard_setting": "p4/mmm", "cell": {"a": 4.07, "b": 4.07, "gamma": 90.0}, "columns": ["element", "x", "y", "height_Å"], "atoms": [["La", 0.0, 0.0, -4.007], ["La", 0.0, 0.0, 4.007], ["Hf", 0.5, 0.5, -1.928], ["Hf", 0.5, 0.5, 1.928], ["O", 0.0, 0.5, -2.414], ["O", 0.5, 0.0, -2.414], ["O", 0.5, 0.5, 0.0], ["O", 0.0, 0.5, 2.414], ["O", 0.5, 0.0, 2.414], ["Te", 0.5, 0.5, -5.415], ["Te", 0.5, 0.5, 5.415]], "relaxed_in": "r²SCAN+rVV10"}, "bulk_crystal": {"cell": {"a": 4.088, "c": 26.786}, "sites": [["La", "4e", 0, 0, 0.3509], ["Hf", "4e", 0, 0, 0.0719], ["O", "2a", 0, 0, 0], ["O", "8g", 0, 0.5, 0.0897], ["Te", "4e", 0, 0, 0.1998]], "relaxed_in": "r²SCAN+rVV10", "starting_structure": "a calculated one from the Alexandria database"}}, "values": {"exfoliation_energy_meV_per_Å2": 25.3, "exfoliation_energy_meV_per_atom": 38, "layer_band_gap_eV": 1.95, "layer_gap_is_direct": true, "layer_valence_top_at": "Γ", "layer_conduction_bottom_at": "Γ", "layer_band_gap_hse06_eV": 2.48, "layer_band_gap_with_spin_orbit_eV": 1.67, "layer_ionisation_energy_eV": 5.86, "layer_electron_affinity_eV": 3.91, "layer_magnetic_order": "none", "layer_thickness_between_outermost_nuclei_Å": 10.83, "layer_strain_when_freed_percent": -0.4, "layer_spacing_in_the_crystal_Å": 13.39, "shortest_contact_between_layers_Å": 3.95}, "ground_state": {"method": "r²SCAN+rVV10", "program": "dft", "energy_above_hull_meV_per_atom": 104, "magnetic_order": "none"}, "notes_on_the_results": {"notes": ["Where the edges lie is less sure than the gap, since other valleys may come close.", "In HSE06, by the DFT code, at the same positions and without spin–orbit coupling, the layer's gap is 2.48 eV, direct or nearly so. The crystal's gap in HSE06 is 2.04 eV.", "In the DFT code's r²SCAN+rVV10, the layer's gap is 1.67 eV with spin–orbit coupling and 1.95 eV without."]}, "run_times": {"this_property": ["r²SCAN+rVV10 single point, 5 runs (11 atoms): from 9 s (25 k-points, cell with vacuum) to 19 s (72 k-points) on 4 vCPUs (AMD EPYC), summing to 69 s.", "r²SCAN+rVV10 relaxation in a fixed cell, 3 runs (11 atoms, 36 k-points, cell with vacuum): from 22 s (5 steps) to 25 s (6 steps) on 4 vCPUs (AMD EPYC), summing to 72 s.", "r²SCAN+rVV10 single point with band energies, 2 runs (11 atoms, bands at 35 k-points, cell with vacuum): 9 s (32 k-points) and 11 s (36 k-points) on 16 vCPUs (AMD EPYC).", "r²SCAN+rVV10 single point with band energies, 3 runs (11 atoms, cell with vacuum): from 13 s (36 k-points, bands at 6 k-points) to 18 s (32 k-points, bands at 10 k-points) on 4 vCPUs (AMD EPYC), summing to 47 s.", "HSE06 single point with band energies, 2 runs (11 atoms, bands at 1 k-point): 14 s (49 k-points) and 23 s (32 k-points, cell with vacuum) on 16 vCPUs (AMD EPYC).", "r²SCAN+rVV10+SOC single point with band energies, 2 runs (11 atoms, 25 k-points, cell with vacuum): 9 s (with a search for the band edges over many further k-points) and 11 s (bands at 9 k-points) on 16 vCPUs (AMD EPYC).", "Together these used 33 vCPU-minutes."]}}